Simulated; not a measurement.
{"formula": "AgSe6Br2", "space_group": "P-1", "property": "magnetic ground state among collinear orders", "method": {"name": "r²SCAN+rVV10", "program": "dft", "known_error": "On metals with no moment on V to Ni or in an f shell in our tests, it told rightly whether a magnet has a net moment or is an antiferromagnet in 4 of 7, gave moments to 7 of 18 that have no magnetic order, and made weak magnets' moments several times too large. Its competing phases and elements may have used any of our builds. Put on one zero, their energies agreed within 0.13 meV per atom in nine of ten, but about one magnetic run in fifty ended in another state."}, "notes": ["The moments are spins alone, and a site's is that within a sphere whose radius is about 0.4 of its atom's shortest bond.", "A label such as Se3 counts that element's sites, in the structure's order."], "caution": "Some of these results are doubtful; see the notes after them.", "values": {"magnetic_order": "antiferromagnetic", "kind_of_order_is_decided_in_this_method": true, "net_moment_μB_per_formula_unit": 0.0, "site_moments_μB": {"Ag": [0.19, -0.19], "Se3": [0.08, -0.08], "Br": [0.08, -0.08]}, "list_of_orders": [{"order": "the ground state's order (spins opposed in none of the Ag–Ag pairs at 4.18 Å, all at 7.77 Å and none at 7.98 Å)", "energy_meV_per_magnetic_atom": -14.7}, {"order": "spins opposed in all of the Ag–Ag pairs at 4.18 Å, none at 7.77 Å and all at 7.98 Å", "energy_meV_per_magnetic_atom": -7.8}, {"order": "spins opposed in none of the Ag–Ag pairs at 4.18 Å, all at 7.77 Å and all at 7.98 Å", "energy_meV_per_magnetic_atom": -6.2}, {"order": "no moments", "energy_meV_per_magnetic_atom": 0}]}, "structure": {"cell": {"a": 4.192, "b": 7.777, "c": 7.995, "alpha": 68.14, "beta": 91.05, "gamma": 83.61}, "sites": [["Ag", "1a", 0, 0, 0], ["Se", "2i", 0.0985, 0.5194, 0.7675], ["Se", "2i", 0.146, 0.2221, 0.4826], ["Se", "2i", 0.1594, 0.7089, 0.2973], ["Br", "2i", 0.4589, 0.841, 0.8606]], "relaxed_in": "r²SCAN+rVV10", "starting_structure": "a calculated one, made by putting other elements into a structure from the Materials Project or the Crystallography Open Database and relaxing it with the learned potential PET-OMat"}, "ground_state": {"method": "r²SCAN+rVV10", "program": "dft", "energy_above_hull_meV_per_atom": 15}, "notes_on_the_results": {"notes": ["By their coarse meshes of k-points, the list's energies can be several meV off.", "Spins are parallel out to 4.19 Å, and opposed in all of the Ag–Ag pairs at 7.78 Å and in none at 7.99 Å. The spins form alternating (010) layers, 7.2 Å apart. Only some starts reach its moments, and DFT often gives such a metal moments that the real one lacks, so this one's may not be real.", "This is the lowest state found from 14 collinear starts. The list's distances and energies, per Ag, are from rougher runs with fewer k-points, on the structure relaxed from parallel spins. With the two compared states relaxed and with the full k-points, this state lies 16.3 meV per Ag below the state without moments.", "The ground state's bands, in r²SCAN+rVV10, touch or overlap only slightly, and that functional can close a real gap."]}}